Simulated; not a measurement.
{"formula": "Na5AgAs2", "space_group": "P6_3/mmc", "property": "refractive index and optical absorption", "method": {"name": "r²SCAN+rVV10 by independent particles, moved to HSE06's gap, without excitons, local fields, phonons or spin–orbit coupling", "program": "dft", "known_error": "In our tests on 54 crystals with direct gaps over 1.2 eV, it missed the refractive index measured below the gap by 3% on average, while Abbe numbers were about a quarter too high, and absorption near the edge was often only half the measured."}, "notes": ["The onsets share the error of HSE06's gap. In our tests on 80 compounds of Cu or Ag, HSE06 missed the measured gap by 0.35 eV on average, and was usually too narrow."], "caution": "Some of these results are doubtful; see the notes after them.", "values": {"refractive_index_at_long_wavelengths": 2.7, "electronic_permittivity": 7.28, "refractive_index_at_589_nm": 3.54, "refractive_index_at_589_nm_by_polarisation": {"across c": 2.77, "along c": 4.73}, "birefringence_at_long_wavelengths": 0.579, "birefringence_at_589_nm": 1.965, "abbe_number": null, "onset_of_direct_absorption_at_1_per_μm_eV": 1.5, "onset_above_band_gap_eV": 0.6, "onset_of_direct_absorption_at_10_per_μm_eV": 2.11, "direct_absorption_at_589_nm_per_μm": 9.9, "efficiency_of_an_ideal_solar_cell_0.5_μm_thick_by_direct_absorption_percent": 18.4}, "structure": {"cell": {"a": 5.061, "c": 17.833}, "sites": [["Na", "2c", "1/3", "2/3", 0.25], ["Na", "4e", 0, 0, 0.1353], ["Na", "4f", "1/3", "2/3", 0.0521], ["Ag", "2d", "1/3", "2/3", 0.75], ["As", "4f", "1/3", "2/3", 0.6121]], "relaxed_in": "r²SCAN+rVV10", "starting_structure": "a calculated one from the Alexandria database"}, "ground_state": {"method": "r²SCAN+rVV10", "program": "dft", "energy_above_hull_meV_per_atom": 34, "magnetic_order": "none"}, "notes_on_the_results": {"notes": ["Every transition is moved up by 0.18 eV, which makes the least direct gap 0.90 eV, as in HSE06. That is also its band gap.", "The transition across r²SCAN+rVV10's least direct gap, at Γ, is forbidden or nearly so: its Kane energy 2|p|²/m is under 0.01 eV. The first transition at that point whose mean Kane energy is 1 eV or more lies 0.63 eV higher.", "Direct absorption that is under 1 per μm, but can still matter in a thick piece, begins at the least direct gap of 0.90 eV.", "Some polarisation reaches 1 per μm at 1.43 eV, and at 1.67 eV all of them do, a spread of 0.24 eV. By axis, it is first reached at 1.43 eV across c and 1.67 eV along c.", "Up to 8 eV, the mean ε₂, smoothed by 0.1 eV, has peaks of 9.3 at 3.0 eV and 13 at 3.8 eV.", "Light of 589 nm lies above the direct gap, so the index there is the real part of a complex one, which we haven't tested and which can change fast with the wavelength. The mean index doesn't rise from 656 nm to 486, where it is 3.30 and 3.02, so it has no Abbe number.", "Sunlight (AM1.5G) offers 52.1 mA/cm² above the band gap of 0.90 eV, of which a film 500 nm thick on a mirror, with no reflection at its front, absorbs 33.2. With only the radiative loss of a perfect absorber with that gap, a film's efficiency would be 18.4%.", "Spin–orbit coupling, which is left out, narrows the band gap by 0.08 eV, and may move the onsets by as much.", "The remaining notes are on the crystal's structure and ground state.", "At its size, the gap in r²SCAN+rVV10 is typically 20 to 40% too narrow, by our tests, and can be under half the real one."]}, "run_times": {"this_property": ["HSE06 single point with band energies (16 atoms, 54 k-points, bands at 2 k-points): 65 s on 16 vCPUs (Intel Xeon).", "r²SCAN+rVV10 single point with independent-particle optics (16 atoms, 98 k-points, 167 bands, k·p interpolation between the k-points): 4.2 min on 4 vCPUs (Intel Xeon).", "r²SCAN+rVV10 single point with independent-particle optics (16 atoms, 98 k-points, 1 k-point for the optics, 24 empty bands): 74 s on 4 vCPUs (Intel Xeon).", "Together these used 39 vCPU-minutes."]}}